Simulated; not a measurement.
{"formula": "Ca2BiFeO6", "space_group": "C2/m", "property": "relaxed structure and formation energy", "method": {"name": "r²SCAN+U (U = 2.5 eV on Fe)", "program": "dft", "known_error": "On oxides and halides with a U in our tests, it missed measured formation enthalpies by 0.03 eV per atom and volumes by 1% on average. Its competing phases and elements may have used any of our builds. Put on one zero, their energies agreed within 0.13 meV per atom in nine of ten, but about one magnetic run in fifty ended in another state."}, "notes": ["A learned potential took the relaxation's first steps, and DFT finished it. No distortion of lower symmetry was looked for, except any that an order of spins or orbitals brings, so the crystal may be unstable against one.", "The values with spin–orbit coupling rest on a further run, with no atom moved and the spins started along c. All the others leave it out. In our tests on four compounds of Pb, formation energies lay 0.12 eV per atom below measured enthalpies on average without the coupling, and 0.03 below with it.", "The hull is built from a list of measured and predicted phases of these elements, in the same method. Most of those were relaxed by a learned potential and then loosely by DFT, which in a few left the potential's cell as it was.", "The energies of the metals with a U, and of O₂, F₂ and Cl₂, each have a shift that is fitted to measured formation enthalpies.", "A label such as O1 counts that element's sites, in the structure's order.", "The formation energy is relative to fcc Ca, rhombohedral Bi, Fe's fitted energy and O₂'s fitted energy.", "Its gap is called direct or indirect in the zone of the magnetic cell, which is twice as large as the crystal's primitive cell and folds its bands.", "In our tests on oxides, the gap in r²SCAN with a U missed measured ones by 0.5 eV on average, and was about as often too wide as too narrow.", "r²SCAN+U can choose the wrong magnetic order, or give one to a crystal that really has none."], "values": {"formation_energy_eV_per_atom": -2.167, "energy_above_hull_meV_per_atom": 19, "band_gap_eV": 1.34, "gap_is_direct": false, "least_direct_gap_eV": 1.58, "density_g_per_cm3": 5.86, "volume_Å3_per_atom": 12.51, "magnetic_order": "antiferromagnetic", "kind_of_order_is_decided_in_this_method": true, "net_moment_μB_per_formula_unit": 0.0, "formation_energy_with_spin_orbit_eV_per_atom": -2.121, "band_gap_with_spin_orbit_eV": 1.35, "dimensions_of_bonding": 3, "is_polar": false, "nearest_neighbours_Å": {"Fe–O": 2.0, "Bi–O": 2.09, "Ca–O": 2.32}, "neighbours": {"Ca": "7 O (5 at 2.32 to 2.42 and 2 at 2.91 Å) [5 more O at 3.20 to 3.29 Å]", "Bi": "6 O (4 at 2.09 and 2 at 2.10 Å) [BiO₆ octahedron, angles 86 to 94°]", "Fe": "6 O (4 at 2.00 and 2 at 2.05 Å) [FeO₆ octahedron]", "O1": "1 Fe at 2.05 Å, 1 Bi at 2.10 Å and 3 Ca (1 at 2.32 and 2 at 2.91 Å)", "O2": "1 Fe at 2.00 Å, 1 Bi at 2.09 Å (Fe–O–Bi 152°) and 2 Ca at 2.41 and 2.42 Å"}, "shortest_distances_of_other_pairs_Å": {"Ca–Fe": 3.32, "Ca–Bi": 3.35, "Ca–Ca": 3.8, "Bi–Fe": 3.96}, "lowest_mixture_of_other_formulas": [{"formula": "Ca4Bi2O9", "space_group": "P2_1/c", "share_of_atoms": 0.75, "formation_energy_eV_per_atom": -2.347, "structure_is_by_analogy": true}, {"formula": "Fe2O3", "space_group": "R-3c", "share_of_atoms": 0.25, "formation_energy_eV_per_atom": -1.703, "structure_is_from": "the Materials Project"}], "energy_above_that_mixture_meV_per_atom": 19}, "structure": {"cell": {"a": 9.647, "b": 5.623, "c": 5.609, "beta": 124.72}, "sites": [["Ca", "4i", 0.2482, 0, 0.7254], ["Bi", "2a", 0, 0, 0], ["Fe", "2d", 0, 0.5, 0.5], ["O", "4i", 0.255, 0, 0.1455], ["O", "8j", 0.0616, 0.255, 0.3178]], "relaxed_in": "r²SCAN+U (U = 2.5 eV on Fe)", "before_relaxation": {"source": "a calculated one from the Alexandria database", "space_group": "C2/m", "cell": {"a": 9.771, "b": 5.705, "c": 5.67, "beta": 124.51}, "sites": [["Ca", "4i", 0.2478, 0, 0.7222], ["Bi", "2a", 0, 0, 0], ["Fe", "2d", 0, 0.5, 0.5], ["O", "4i", 0.2558, 0, 0.1418], ["O", "8j", 0.0649, 0.2558, 0.3222]]}}, "notes_on_the_results": {"notes": ["Through its 7 O, Ca shares edges with 4 Ca, 3 Bi and 3 Fe, and corners with 2 Ca, 1 Bi and 1 Fe. Through its 6 O, Bi shares edges with 6 Ca, and corners with 2 Ca and 6 Fe. Through its 6 O, Fe shares edges with 6 Ca, and corners with 2 Ca and 6 Bi.", "Learned potentials relaxed some other structures of this formula and put them higher, and DFT didn't calculate them. The nearest is in space group Fm-3m, and is estimated to lie about 170 meV per atom higher.", "The relaxed crystal is itself among the listed phases, one from Alexandria.", "Occupations of the d shells' natural orbitals, out of 1 for each spin, with U = 2.5 eV on Fe: Fe, majority 1.00 × 3, 0.98 × 2 and minority 0.26, 0.25, 0.10 × 2, 0.09."]}, "run_times": {"relaxation_and_ground_state": ["The learned potential PET-OMat, first guess at the structure, which DFT may not use (10 atoms): 12 s on 4 vCPUs (AMD EPYC).", "r²SCAN+U single point, 8 runs (10 atoms): from 11 s (4×4×4 k-mesh, spin-polarised) to 19 s (180 k-points, spin-polarised, light settings) on 4 vCPUs (AMD EPYC), summing to 2.0 min.", "r²SCAN+U single point, 8 runs (spin-polarised): from 9 s (20 atoms, 72 k-points, light settings) to 19 s (20 atoms, 150 k-points) on 16 vCPUs (AMD EPYC), summing to 97 s.", "r²SCAN+U search for the lowest filling of the orbitals (10 atoms, 3×3×3 k-mesh, spin-polarised, light settings): 8 s on 4 vCPUs (AMD EPYC).", "r²SCAN+U relaxation, 2 runs (spin-polarised): 11 s (20 atoms, 36 k-points, 4 steps) and 13 s (10 atoms, 144 k-points, 6 steps) on 16 vCPUs (AMD EPYC).", "r²SCAN+U single point with band energies, 3 runs (20 atoms, spin-polarised): from 18 s (24 k-points, bands at 12 k-points) to 29 s (150 k-points, bands at 143 k-points) on 16 vCPUs (AMD EPYC), summing to 72 s.", "r²SCAN+U+SOC single point with band energies (20 atoms, 24 k-points, bands at 12 k-points): 79 s on 16 vCPUs (AMD EPYC).", "Together these used 82 vCPU-minutes."]}}